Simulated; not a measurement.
{"series": "Ions by the loss of F from GeHₙFCl, in the gas", "what_changes": "the number of H ligands, n", "about": "These values are gathered from the members' own records, and the series may have further members that aren't given here. A pair of members is compared in the methods that have both. The methods disagree on it if two put it in opposite orders, each by more than any stated margin, and it's otherwise too close to tell if one is within that margin. Signs are counted likewise. A percentage is null where the mean size is within the margin. Agreement between methods doesn't show that they're right.", "quantities": [{"quantity": "the threshold at 0 K of dissociative attachment, with the electron on what is lost, in eV", "methods_and_checks": ["A threshold is the least energy that an electron has to bring for the parts at rest, with no barrier or resonance calculated, and a negative one means that the step gives out energy. Single points in PySCF, in a triple-zeta basis with diffuse functions (quadruple zeta for CCSD(T)), on ωB97X-D3(BJ) structures, with a shared spin–orbit shift and, unless the value is vertical, zero-point energy. A member may never have been made. Each ion has the lowest form that any start reached. Other isomers weren't searched for, and may lie lower. Thresholds of attachment aren't checked against measurements."], "members": [{"member": "e⁻ + GeFCl → GeCl + F⁻", "ωB97M-V": 2.1, "PBE0-D3(BJ)": 2.08, "r²SCAN-D4": 2.16, "B2GP-PLYP-D3(BJ)": 2.07, "CCSD(T)": 2.1}, {"member": "e⁻ + GeHFCl → GeHCl + F⁻", "ωB97M-V": 0.42, "PBE0-D3(BJ)": 0.58, "r²SCAN-D4": 0.73, "B2GP-PLYP-D3(BJ)": 0.47, "CCSD(T)": 0.46}, {"member": "e⁻ + GeH2FCl → GeH2Cl + F⁻", "ωB97M-V": 2.01, "PBE0-D3(BJ)": 1.99, "r²SCAN-D4": 2.01, "B2GP-PLYP-D3(BJ)": 2.03, "CCSD(T)": 2.1}], "agreement": {"margin": 0.05, "all methods": {"on_each_member's_sign": {"agree": 3, "disagree": 0}, "on_each_pair's_order": {"agree": 2, "disagree": 0, "too_close_to_tell": 1}}, "PBE0-D3(BJ) against ωB97M-V": {"on_each_member's_sign": {"agree": 3, "disagree": 0}, "on_each_pair's_order": {"agree": 3, "disagree": 0}, "mean_difference": 0.04, "mean_absolute_difference_as_percent_of_the_mean_size": 4.4, "mean_absolute_difference_in_changes_between_members_as_percent_of_their_mean_size": 10.7}, "r²SCAN-D4 against ωB97M-V": {"on_each_member's_sign": {"agree": 3, "disagree": 0}, "on_each_pair's_order": {"agree": 3, "disagree": 0}, "mean_difference": 0.123, "mean_absolute_difference_as_percent_of_the_mean_size": 8.2, "mean_absolute_difference_in_changes_between_members_as_percent_of_their_mean_size": 18.5}, "B2GP-PLYP-D3(BJ) against ωB97M-V": {"on_each_member's_sign": {"agree": 3, "disagree": 0}, "on_each_pair's_order": {"agree": 2, "disagree": 0, "too_close_to_tell": 1}, "mean_difference": 0.0133, "mean_absolute_difference_as_percent_of_the_mean_size": 2.2, "mean_absolute_difference_in_changes_between_members_as_percent_of_their_mean_size": 4.8}, "CCSD(T) against ωB97M-V": {"on_each_member's_sign": {"agree": 3, "disagree": 0}, "on_each_pair's_order": {"agree": 2, "disagree": 0, "too_close_to_tell": 1}, "mean_difference": 0.0433, "mean_absolute_difference_as_percent_of_the_mean_size": 2.9, "mean_absolute_difference_in_changes_between_members_as_percent_of_their_mean_size": 5.4}}}, {"quantity": "the threshold at 0 K of dissociative ionisation, in eV", "methods_and_checks": ["A threshold is the least energy that an electron has to bring for the parts at rest, with no barrier or resonance calculated, and a negative one means that the step gives out energy. Single points in PySCF, in a triple-zeta basis with diffuse functions (quadruple zeta for CCSD(T)), on ωB97X-D3(BJ) structures, with a shared spin–orbit shift and, unless the value is vertical, zero-point energy. A member may never have been made. Each ion has the lowest form that any start reached. Other isomers weren't searched for, and may lie lower. The check that follows covers only the members that are marked as within it. On 16 measured thresholds of dissociative ionisation (of halomethanes, three hydrides and three carbonyls), ωB97M-V is off by a mean of 0.25 eV (2.1%), which passes the limit of 3% that was set beforehand, as do its trends."], "members": [{"member": "e⁻ + GeFCl → GeCl⁺ + F + 2 e⁻", "ωB97M-V": 12.75, "PBE0-D3(BJ)": 12.72, "r²SCAN-D4": 12.92, "B2GP-PLYP-D3(BJ)": 12.76, "CCSD(T)": 12.82}, {"member": "e⁻ + GeHFCl → GeHCl⁺ + F + 2 e⁻", "ωB97M-V": 13.12, "PBE0-D3(BJ)": 13.08, "r²SCAN-D4": 13.26, "B2GP-PLYP-D3(BJ)": 13.14, "CCSD(T)": 13.24}, {"member": "e⁻ + GeH2FCl → GeH2Cl⁺ + F + 2 e⁻", "ωB97M-V": 13.29, "PBE0-D3(BJ)": 13.23, "r²SCAN-D4": 13.41, "B2GP-PLYP-D3(BJ)": 13.32, "CCSD(T)": 13.41}], "agreement": {"margin": 0.05, "all methods": {"on_each_member's_sign": {"agree": 3, "disagree": 0}, "on_each_pair's_order": {"agree": 3, "disagree": 0}}, "PBE0-D3(BJ) against ωB97M-V": {"on_each_member's_sign": {"agree": 3, "disagree": 0}, "on_each_pair's_order": {"agree": 3, "disagree": 0}, "mean_difference": -0.0433, "mean_absolute_difference_as_percent_of_the_mean_size": 0.3, "mean_absolute_difference_in_changes_between_members_as_percent_of_their_mean_size": 5.6}, "r²SCAN-D4 against ωB97M-V": {"on_each_member's_sign": {"agree": 3, "disagree": 0}, "on_each_pair's_order": {"agree": 3, "disagree": 0}, "mean_difference": 0.143, "mean_absolute_difference_as_percent_of_the_mean_size": 1.1, "mean_absolute_difference_in_changes_between_members_as_percent_of_their_mean_size": 9.3}, "B2GP-PLYP-D3(BJ) against ωB97M-V": {"on_each_member's_sign": {"agree": 3, "disagree": 0}, "on_each_pair's_order": {"agree": 3, "disagree": 0}, "mean_difference": 0.02, "mean_absolute_difference_as_percent_of_the_mean_size": 0.2, "mean_absolute_difference_in_changes_between_members_as_percent_of_their_mean_size": 3.7}, "CCSD(T) against ωB97M-V": {"on_each_member's_sign": {"agree": 3, "disagree": 0}, "on_each_pair's_order": {"agree": 3, "disagree": 0}, "mean_difference": 0.103, "mean_absolute_difference_as_percent_of_the_mean_size": 0.8, "mean_absolute_difference_in_changes_between_members_as_percent_of_their_mean_size": 9.3}}}, {"quantity": "the threshold at 0 K of dissociative attachment, with the electron on what remains, in eV", "methods_and_checks": ["A threshold is the least energy that an electron has to bring for the parts at rest, with no barrier or resonance calculated, and a negative one means that the step gives out energy. Single points in PySCF, in a triple-zeta basis with diffuse functions (quadruple zeta for CCSD(T)), on ωB97X-D3(BJ) structures, with a shared spin–orbit shift and, unless the value is vertical, zero-point energy. A member may never have been made. Each ion has the lowest form that any start reached. Other isomers weren't searched for, and may lie lower. Thresholds of attachment aren't checked against measurements."], "members": [{"member": "e⁻ + GeFCl → GeCl⁻ + F", "ωB97M-V": 4.21, "PBE0-D3(BJ)": 3.98, "r²SCAN-D4": 4.05, "B2GP-PLYP-D3(BJ)": 4.18, "CCSD(T)": 4.15}, {"member": "e⁻ + GeHFCl → GeHCl⁻ + F", "ωB97M-V": 2.51, "PBE0-D3(BJ)": 2.46, "r²SCAN-D4": 2.59, "B2GP-PLYP-D3(BJ)": 2.57, "CCSD(T)": 2.53}, {"member": "e⁻ + GeH2FCl → GeH2Cl⁻ + F", "ωB97M-V": 3.01, "PBE0-D3(BJ)": 2.97, "r²SCAN-D4": 3.06, "B2GP-PLYP-D3(BJ)": 3.14, "CCSD(T)": 3.13}], "agreement": {"margin": 0.05, "all methods": {"on_each_member's_sign": {"agree": 3, "disagree": 0}, "on_each_pair's_order": {"agree": 3, "disagree": 0}}, "PBE0-D3(BJ) against ωB97M-V": {"on_each_member's_sign": {"agree": 3, "disagree": 0}, "on_each_pair's_order": {"agree": 3, "disagree": 0}, "mean_difference": -0.107, "mean_absolute_difference_as_percent_of_the_mean_size": 3.3, "mean_absolute_difference_in_changes_between_members_as_percent_of_their_mean_size": 11.2}, "r²SCAN-D4 against ωB97M-V": {"on_each_member's_sign": {"agree": 3, "disagree": 0}, "on_each_pair's_order": {"agree": 3, "disagree": 0}, "mean_difference": -0.01, "mean_absolute_difference_as_percent_of_the_mean_size": 3.0, "mean_absolute_difference_in_changes_between_members_as_percent_of_their_mean_size": 14.1}, "B2GP-PLYP-D3(BJ) against ωB97M-V": {"on_each_member's_sign": {"agree": 3, "disagree": 0}, "on_each_pair's_order": {"agree": 3, "disagree": 0}, "mean_difference": 0.0533, "mean_absolute_difference_as_percent_of_the_mean_size": 2.3, "mean_absolute_difference_in_changes_between_members_as_percent_of_their_mean_size": 9.4}, "CCSD(T) against ωB97M-V": {"on_each_member's_sign": {"agree": 3, "disagree": 0}, "on_each_pair's_order": {"agree": 3, "disagree": 0}, "mean_difference": 0.0267, "mean_absolute_difference_as_percent_of_the_mean_size": 2.1, "mean_absolute_difference_in_changes_between_members_as_percent_of_their_mean_size": 10.6}}}]}